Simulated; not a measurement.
{"formula": "C6H11N2O4P", "space_group": "P-1", "property": "refractive index and optical absorption", "method": {"name": "r²SCAN+rVV10 by independent particles, moved to HSE06's gap, without excitons, local fields, phonons or spin–orbit coupling", "program": "dft", "known_error": "In our tests on three crystals of molecules or rare-gas atoms the refractive index was 6 to 9% too high, partly because their relaxed cells are denser than the measured ones."}, "notes": ["Local fields, which are strong in a molecule or a molecular ion, would lower the index most along its bonds, and can halve the birefringence, though they hardly changed a carbonate's.", "The onsets rest on HSE06's gap, which is too narrow in such crystals, and leave out excitons, which lower a real edge and so take back much of that error, or reverse it. In our two tests, that gap lay 0.3 and 0.4 eV above the measured edge of absorption.", "Coordinates of k are in the reciprocal axes of the conventional cell.", "The remaining notes are on the crystal's structure and ground state.", "In a crystal of molecules, the gap in r²SCAN+rVV10 was typically 35 to 45% narrower than by G₀W₀ in our tests."], "caution": "The crystal's structure or ground state is in some doubt; see the notes after the results.", "structure": {"cell": {"a": 4.421, "b": 9.613, "c": 10.257, "alpha": 92.02, "beta": 90.14, "gamma": 101.44}, "sites": [["C", "2i", 0.0603, 0.3153, 0.0073], ["C", "2i", 0.0714, 0.1875, 0.2438], ["C", "2i", 0.1044, 0.8846, 0.8591], ["C", "2i", 0.1114, 0.821, 0.9781], ["C", "2i", 0.2352, 0.3871, 0.1101], ["C", "2i", 0.2442, 0.3245, 0.2306], ["H", "2i", 0.0388, 0.0074, 0.3509], ["H", "2i", 0.1242, 0.8611, 0.5766], ["H", "2i", 0.0569, 0.3662, 0.9149], ["H", "2i", 0.1661, 0.5166, 0.3753], ["H", "2i", 0.2322, 0.9917, 0.8456], ["H", "2i", 0.2471, 0.8766, 0.0588], ["H", "2i", 0.2604, 0.1501, 0.4251], ["H", "2i", 0.3652, 0.4943, 0.0997], ["H", "2i", 0.2976, 0.2283, 0.7239], ["H", "2i", 0.4109, 0.5229, 0.6925], ["H", "2i", 0.4762, 0.3453, 0.4066], ["P", "2i", 0.2391, 0.7457, 0.3601], ["O", "2i", -0.0199, 0.1623, 0.6842], ["O", "2i", 0.0352, 0.592, 0.374], ["O", "2i", 0.3994, 0.7999, 0.4883], ["O", "2i", 0.4776, 0.7282, 0.2517], ["N", "2i", 0.0623, 0.1176, 0.3681], ["N", "2i", 0.4045, 0.404, 0.3361]], "relaxed_in": "r²SCAN+rVV10", "starting_structure": "a measured one from the Crystallography Open Database"}, "values": {"refractive_index_at_long_wavelengths": 1.68, "electronic_permittivity": 2.82, "refractive_index_at_589_nm": 1.71, "refractive_index_at_589_nm_by_polarisation": {"at 28° from a": 1.54, "at 41° from b": 1.75, "at 45° from c": 1.82}, "birefringence_at_long_wavelengths": 0.246, "birefringence_at_589_nm": 0.278, "abbe_number": 30, "onset_of_direct_absorption_at_1_per_μm_eV": 5.06, "onset_above_band_gap_eV": 0.2, "onset_of_direct_absorption_at_10_per_μm_eV": 5.07, "direct_absorption_at_589_nm_per_μm": 0, "efficiency_of_an_ideal_solar_cell_0.5_μm_thick_by_direct_absorption_percent": 0.0}, "ground_state": {"method": "r²SCAN+rVV10", "program": "dft", "energy_above_hull_meV_per_atom": 125, "magnetic_order": "none"}, "notes_on_the_results": {"notes": ["Every transition is moved up by 0.81 eV, which makes the least direct gap 5.06 eV, as in HSE06. The band gap in HSE06 is 4.86 eV, and without phonons nothing is absorbed between the two.", "The transition across r²SCAN+rVV10's least direct gap, at a point near k = (−0.49, 0.24, 0.38), is weak: its Kane energy 2|p|²/m is 0.46 eV, as a mean over polarisations. The first transition at that point whose mean Kane energy is 1 eV or more lies 0.16 eV higher. But absorption is strong just above that gap, so the transition across the least direct gap doesn't describe the edge.", "Some polarisation reaches 1 per μm at 5.06 eV, and at 5.21 eV all of them do, a spread of 0.14 eV. The first polarisation lies at 30° from b and the last at 21° from a, 89° apart.", "Up to 12 eV, the mean ε₂, smoothed by 0.1 eV, has peaks of 3.0 at 5.2 eV, 4.0 at 5.8 eV, 2.6 at 6.3 eV and 0.66 at 7.8 eV.", "The remaining notes are on the crystal's structure and ground state.", "The crystal's relaxation moved far from the starting structure.", "Its volume ends 8% smaller than in the measured structure from which it began. The calculation leaves out thermal and zero-point expansion.", "Another structure of this formula, in space group Pnma, made of separate C₆H₉N₂ and H₂PO₄ groups whose atoms are bonded differently, lies 7 meV per atom below the crystal."]}, "run_times": {"this_property": ["HSE06 single point with band energies (48 atoms, 20 k-points, bands at 10 k-points): 40 s on 16 vCPUs (Intel Xeon).", "r²SCAN+rVV10 single point with independent-particle optics (48 atoms, 48 k-points, 183 bands, k·p interpolation between the k-points): 18 s on 16 vCPUs (AMD EPYC).", "r²SCAN+rVV10 single point with independent-particle optics (48 atoms, 48 k-points, 1 k-point for the optics, 70 empty bands): 39 s on 16 vCPUs (Intel Xeon).", "Together these used 26 vCPU-minutes."]}}